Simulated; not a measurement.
{"formula": "SrHfCu10", "space_group": "Pmmm", "property": "relaxed structure and formation energy", "method": {"name": "r²SCAN", "program": "our DFT code", "known_error": "On alloys and other crystals with few anions or none in our tests, it missed measured formation enthalpies by 0.05 eV per atom and volumes by 1.5% on average. Its competing phases and elements may have used any of our builds. Put on one zero, their energies agreed within 0.13 meV per atom in nine of ten, but about one magnetic run in fifty ended in another state."}, "notes": ["A learned potential took the relaxation's first steps, and DFT finished it. No distortion of lower symmetry was looked for, except any that an order of spins or orbitals brings, so the crystal may be unstable against one.", "The values with spin–orbit coupling rest on a further run, with no atom moved. All the others leave it out.", "The hull is built from a list of measured and predicted phases of these elements, in the same method. Most of those were relaxed by a learned potential and then loosely by DFT, which in a few left the potential's cell as it was.", "In our tests the cohesive energies of 22 transition metals missed by 0.4 eV per atom on average, and a compound carries its elements' errors in proportion.", "The states at the Fermi level are averaged over about 0.1 eV.", "A label such as Cu1 counts that element's sites, in the structure's order.", "The formation energy is relative to fcc Sr (ferromagnetic in r²SCAN, unlike the real metal; the moments lower that metal by about 8 meV per Sr atom), hcp Hf and fcc Cu.", "Our list of phases has no other structure of this formula, so none was compared."], "values": {"formation_energy_eV_per_atom": -0.032, "energy_above_hull_meV_per_atom": 59, "cohesive_energy_eV_per_atom": 3.96, "band_gap_eV": 0.0, "states_at_fermi_level_per_eV_per_atom": 0.46, "unenhanced_sommerfeld_coefficient_mJ_per_K2_per_mol_of_atoms": 1.09, "density_g_per_cm3": 8.59, "volume_Å3_per_atom": 14.53, "magnetic_order": "none", "formation_energy_with_spin_orbit_eV_per_atom": -0.032, "band_gap_with_spin_orbit_eV": 0.0, "states_at_fermi_level_with_spin_orbit_per_eV_per_atom": 0.46, "dimensions_of_bonding": 3, "is_polar": false, "nearest_neighbours_Å": {"Cu–Cu": 2.4, "Hf–Cu": 2.75, "Sr–Cu": 2.97}, "neighbours": {"Sr": "18 Cu at 2.97 to 3.34 Å", "Hf": "18 Cu at 2.75 to 3.21 Å", "Cu1": "8 Cu (4 at 2.40 and 4 at 2.41 Å) and 4 Hf at 3.21 Å [distorted icosahedron]", "Cu2": "8 Cu (4 at 2.56 and 4 at 2.62 Å) and 4 Sr at 3.21 Å [distorted icosahedron]", "Cu3": "9 Cu at 2.41 to 2.87 Å, 2 Hf at 2.84 Å and 1 Sr at 3.00 Å", "Cu4": "8 Cu (4 at 2.45, 2 at 2.56 and 2 at 2.87 Å), 1 Hf at 2.75 Å and 2 Sr at 2.97 Å", "Cu5": "8 Cu at 2.40 to 2.62 Å, 2 Hf at 3.09 Å and 2 Sr at 3.34 Å [icosahedron]"}, "lowest_mixture_of_other_formulas": [{"formula": "HfCu5", "space_group": "F-43m", "share_of_atoms": 0.5, "formation_energy_eV_per_atom": -0.133, "structure_is_by_analogy": true}, {"formula": "SrCu3", "space_group": "R-3m", "share_of_atoms": 0.267, "formation_energy_eV_per_atom": -0.062, "structure_is_from": "OQMD"}, {"formula": "SrCu13", "space_group": "Fm-3c", "share_of_atoms": 0.233, "formation_energy_eV_per_atom": -0.031, "structure_is_by_analogy": true}], "energy_above_that_mixture_meV_per_atom": 59}, "structure": {"cell": {"a": 4.009, "b": 5.008, "c": 8.686}, "sites": [["Sr", "1a", 0, 0, 0], ["Hf", "1g", 0, 0.5, 0.5], ["Cu", "1d", 0.5, 0, 0.5], ["Cu", "1f", 0.5, 0.5, 0], ["Cu", "2q", 0, 0, 0.3453], ["Cu", "2r", 0, 0.5, 0.1835], ["Cu", "4v", 0.5, 0.2606, 0.2677]], "relaxed_in": "r²SCAN", "before_relaxation": {"source": "a calculated one from the Alexandria database", "space_group": "Pmmm", "cell": {"a": 4.05, "b": 5.068, "c": 8.722}, "sites": [["Sr", "1a", 0, 0, 0], ["Hf", "1g", 0, 0.5, 0.5], ["Cu", "1d", 0.5, 0, 0.5], ["Cu", "1f", 0.5, 0.5, 0], ["Cu", "2q", 0, 0, 0.3457], ["Cu", "2r", 0, 0.5, 0.1833], ["Cu", "4v", 0.5, 0.2608, 0.2671]]}}, "repeats": [{"of": "relaxation and ground state", "report": ["VASP relaxed SrHfCu₁₀ again in r²SCAN, from our DFT code's structure but with its own starting spins, with VASP's own PAW files and energies of the elements. Our DFT code's values are in brackets.", "It has space group Pmmm, with a = 4.023 Å (4.009 Å), b = 4.995 Å (5.008 Å), c = 8.659 Å (8.686 Å), and no atom shifted by more than 0.020 Å within the cell.", "Formation energy: −0.034 eV per atom (−0.032).", "Volume: 14.50 Å³ per atom (14.53).", "Gap: 0.00 eV (0.00)."], "run_times": {"this_calculation": ["The learned potential PET-OMat, finite-difference Hessian to precondition DFT's relaxation, 2 runs (12 atoms): 15 s each on 4 vCPUs (AMD EPYC)."]}}], "notes_on_the_results": {"notes": ["No lower state came from starting with parallel or opposed spins."]}, "run_times": {"relaxation_and_ground_state": ["The learned potential PET-MAD, first guess at the structure, which DFT may not use (12 atoms): 9 s on 4 vCPUs (AMD EPYC).", "Our DFT code, r²SCAN single point, 8 runs (12 atoms): from 23 s (180 k-points, light settings) to 74 s (180 k-points, spin-polarised, light settings) on 4 vCPUs (Intel Xeon), summing to 6.7 min.", "Our DFT code, r²SCAN single point, 5 runs (24 atoms, spin-polarised, light settings): from 12 s (96 k-points) to 45 s (108 k-points) on 16 vCPUs, summing to 2.6 min.", "Our DFT code, r²SCAN relaxation (12 atoms, 210 k-points, 5 steps): 15 s on 16 vCPUs (Intel Xeon).", "Our DFT code, r²SCAN single point with band energies (12 atoms, 252 k-points, bands at 236 k-points): 13 s on 16 vCPUs (AMD EPYC).", "Our DFT code, r²SCAN single point with density of states (12 atoms, 108 k-points, 864-point k-mesh for the density of states): 28 s on 16 vCPUs (Intel Xeon).", "Our DFT code, r²SCAN+SOC single point with density of states (12 atoms, 108 k-points, 864-point k-mesh for the density of states): 57 s on 16 vCPUs (Intel Xeon).", "Together these used 99 vCPU-minutes."]}}